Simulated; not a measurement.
{"formula": "Ba2MgHfSe5", "space_group": "Cmc2_1", "property": "surface energy and band edges", "of": {"face": "(0 1 0)", "termination": "Se, with Hf at 0.11 Å beneath it as cut"}, "method": {"name": "r²SCAN+rVV10 on a slab", "program": "dft"}, "notes": ["The cut breaks 7.2 Ba–Se (3.25 to 3.37 Å) and 3.6 Hf–Se (2.59 Å) bonds per nm², for the two new faces together.", "The slab is bare and stoichiometric. A learned potential (PET-OMat) chose its cut and starting positions, from which r²SCAN+rVV10 relaxed it, with its middle held.", "The values leave out spin–orbit coupling.", "The remaining notes are on the crystal's structure and ground state.", "The gap in r²SCAN+rVV10 is typically 20 to 30% too narrow, by our tests.", "With spin–orbit coupling a gap in r²SCAN+rVV10 is usually too narrow, so it needn't be nearer the real one than the gap without."], "caution": "Some of these results are doubtful; see the notes after them.", "values": {"surface_energy_J_per_m2": null, "ionisation_energy_eV": null, "electron_affinity_eV": null}, "structure": {"cell": {"a": 4.162, "b": 18.431, "c": 13.273}, "sites": [["Ba", "4a", 0, 0.1082, 0], ["Ba", "4a", 0, 0.1298, 0.3763], ["Mg", "4a", 0, 0.443, 0.2364], ["Hf", "4a", 0, 0.2113, 0.6659], ["Se", "4a", 0, 0.0653, 0.629], ["Se", "4a", 0, 0.2828, 0.0333], ["Se", "4a", 0, 0.3051, 0.3032], ["Se", "4a", 0, 0.3513, 0.6833], ["Se", "4a", 0, 0.4979, 0.9041]], "relaxed_in": "r²SCAN+rVV10", "starting_structure": "a calculated one from the Alexandria database", "slab": {"atoms": 54, "thickness_A": 27.6, "surface_cell": {"a": 4.16, "b": 13.27, "gamma": 90.0}}}, "ground_state": {"method": "r²SCAN+rVV10", "program": "dft", "energy_above_hull_meV_per_atom": 45, "magnetic_order": "none"}, "notes_on_the_results": {"notes": ["More than 3.5 Å below the face, neighbouring atoms move 0.8 Å against each other as the slab relaxes, so it may no longer be a piece of this crystal. So its figures are unreliable, and none is given as a value.", "The remaining notes are on the crystal's structure and ground state.", "The ground state's band edges weren't searched for again with spin–orbit coupling, so its gap with that may be too wide."], "on_the_method": {"known_error": "None applies, since it gives no value."}}, "run_times": {"this_property": ["The learned potential PET-OMat, first guess at the structure, which DFT may not use (18 atoms): 9 s on 4 vCPUs (Intel Xeon).", "The learned potential PET-OMat, screening and relaxations of candidate slabs, 4 runs (at most 128 atoms): from 55 s (1 face) to 4.6 min (14 faces) on 16 vCPUs (Intel Xeon), summing to 7.9 min.", "r²SCAN+rVV10 single point, 25 runs: from 19 s (36 atoms, 10 k-points, cell with vacuum) to 13 min (108 atoms, 20 k-points, cell with vacuum) on 16 vCPUs, summing to 85 min.", "r²SCAN+rVV10 single point, 2 runs (18 atoms): 26 s (30 k-points) and 41 s (32 k-points) on 4 vCPUs.", "r²SCAN+rVV10 relaxation in a fixed cell, 9 runs (cell with vacuum): from 41 s (36 atoms, 8 k-points, 7 steps) to 13 min (144 atoms, 4 k-points, 9 steps) on 16 vCPUs, summing to 38 min.", "r²SCAN+rVV10 single point with band energies, 4 runs (cell with vacuum): from 2.8 min (54 atoms, 21 k-points, bands at 21 k-points) to 22 min (144 atoms, 6 k-points, bands at 9 k-points) on 16 vCPUs (Intel Xeon), summing to 42 min.", "r²SCAN+rVV10 single point with band energies, 2 runs (18 atoms, bands at 1 k-point): 23 s (20 k-points) and 36 s (40 k-points) on 4 vCPUs (Intel Xeon).", "HSE06 single point (18 atoms, 40 k-points): 58 s on 32 vCPUs (Intel Xeon).", "HSE06 single point, 2 runs (cell with vacuum): 5.6 min (36 atoms, 10 k-points) and 7.7 min (90 atoms, 2 k-points) on 16 vCPUs (Intel Xeon).", "Together these used 50 vCPU-hours.", "These runs were for 8 cuts of its faces together."]}}